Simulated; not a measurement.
{"formula": "YCu3(OH)6Cl3", "space_group": "P-3m1", "property": "dielectric response", "method": {"name": "r²SCAN finite displacements for the vibrations and the Born charges, by forces and Berry phases, and HSE06 perturbation theory for the electronic permittivity, at 0 K, in its magnetic order and averaged over that order's domains", "program": "dft", "known_error": "In our tests of this method on magnetic insulators in which HSE06 gave a value, most of them with a U, the electronic permittivity was typically 5% from the measured one (12 crystals, whose mean errors reached 10%), and the static one typically 7% (15, many measured at room temperature, whose mean errors reached 21%), but no tested crystal was molecular or hydrogen-bonded."}, "notes": ["Perturbation theory here doesn't take r²SCAN with spin, so the electronic permittivity is HSE06's, on the same structure.", "Harmonic stretches of bonds to H lie several per cent above the real ones.", "Any group that turns in the real crystal, and would add to the static permittivity, is held here in one orientation.", "The indices and the reflectance, at normal incidence, hold well below the gap and above the vibrations, and the polarisability is by Clausius and Mossotti's relation. A single permittivity is a mean over directions, and the single index and the reflectance follow from the mean electronic permittivity. The principal indices are listed lowest first, and the birefringence is their spread.", "Tensors have x along a and y in the plane of a and b, and a Born tensor is that of the atom at its site's listed position, with a row for each direction of the field. An element's sites are numbered in the structure's order.", "The listed frequencies are harmonic, at Γ and transverse, with each degenerate set given once. Stability away from Γ wasn't calculated.", "The remaining notes are on the crystal's structure and ground state.", "r²SCAN can choose the wrong magnetic order, or give one to a crystal that really has none."], "caution": "The crystal's structure or ground state is in some doubt; see the notes after the results.", "values": {"static_permittivity": 13.6, "electronic_permittivity": 3.25, "ionic_permittivity": 10.3, "refractive_index": 1.8, "principal_refractive_indices": [1.8, 1.8, 1.81], "birefringence": 0.01, "reflectance_below_the_gap": 0.082, "electronic_polarisability_Å3_per_formula_unit": 22.7, "static_permittivity_tensor": [[14.1, 0, 0], [0, 14.1, 0], [0, 0, 12.5]], "electronic_permittivity_tensor": [[3.24, 0, 0], [0, 3.24, 0], [0, 0, 3.28]], "born_charges_e": [{"site": "Y", "mean": 3.98, "tensor": [[3.99, 0, 0], [0, 3.99, 0], [0, 0, 3.98]]}, {"site": "Cu", "mean": 1.94, "tensor": [[2.03, 0, 0], [0, 2.14, -0.28], [0, -0.05, 1.64]]}, {"site": "O", "mean": -1.5, "tensor": [[-1.52, -0.05, -0.02], [-0.05, -1.58, 0.01], [0, 0, -1.4]]}, {"site": "H", "mean": 0.54, "tensor": [[0.48, -0.16, 0.19], [-0.16, 0.29, -0.11], [0.2, -0.12, 0.86]]}, {"site": "Cl1", "mean": -1.32, "tensor": [[-0.84, 0, 0], [0, -0.84, 0], [0, 0, -2.27]]}, {"site": "Cl2", "mean": -1.37, "tensor": [[-1.2, 0, 0], [0, -1.2, 0], [0, 0, -1.71]]}], "infrared_active_frequencies_cm-1": [67, 85, 90, 115, 140, 152, 198, 231, 233, 382, 382, 421, 452, 474, 691, 815, 976, 3529, 3548], "permittivity_that_each_adds": [5.12, 1.63, 0.54, 0.3, 0.95, 0.23, 0.38, 0.03, 0.15, 0.22, 0.0, 0.01, 0.04, 0.28, 0.38, 0.0, 0.02, 0.0, 0.03], "other_optical_frequencies_cm-1": [102, 143, 172, 310, 333, 336, 383, 467, 475, 493, 688, 863, 912, 929, 971, 3532, 3557], "highest_polar_longitudinal_frequency_cm-1": 3599}, "structure": {"cell": {"a": 6.765, "c": 5.587}, "sites": [["Y", "1a", 0, 0, 0], ["Cu", "3e", 0.5, 0, 0], ["O", "6i", 0.1915, 0.8085, 0.1321], ["H", "6i", 0.2071, 0.7929, 0.3037], ["Cl", "1b", 0, 0, 0.5], ["Cl", "2d", "1/3", "2/3", 0.6286]], "relaxed_in": "r²SCAN", "starting_structure": "a calculated one from the Open Quantum Materials Database"}, "ground_state": {"method": "r²SCAN", "program": "dft", "energy_above_hull_meV_per_atom": 0, "magnetic_order": "antiferromagnetic"}, "notes_on_the_results": {"notes": ["Of the 10.3 that the ions add to the mean permittivity, 5.12 comes from the vibration at 67 cm⁻¹ (kinetic energy 54% Cl and 44% Cu), 1.63 from that at 85 cm⁻¹ (75% Y and 13% Cu) and 0.95 from that at 140 cm⁻¹ (64% Cl and 36% Cu). The polar vibrations' mean frequency, weighted by what each adds and taken over inverse squares, is 82 cm⁻¹.", "The lowest optical vibration's kinetic energy is 54% Cl and 44% Cu, and the highest one's 94% H.", "The structure's symmetry forbids piezoelectricity.", "For comparison, the crystal was relaxed again and calculated wholly in PBEsol, with a U of 7 eV on Cu. Its volume there is 2.2% smaller. Its gap on the k-mesh is then 1.97 eV. That gives a mean electronic permittivity of 3.92 and a static one of 17.5, with the lowest vibration at 54 cm⁻¹. That relaxation, and any run in PBEsol with phonons or Berry phases, count in this record's times, but not in its values.", "The remaining notes are on the crystal's structure and ground state.", "A non-collinear magnetic order, of which none was calculated, is likely to be lower.", "In its magnetic order, a distortion shifts atoms by up to 0.03 Å, which is averaged out in the structure that is given.", "Without a U, the gap in r²SCAN of a compound with moments on an open d shell can be several times too narrow."]}, "run_times": {"this_property": ["r²SCAN finite-difference Γ-point phonons with their ground state (38 atoms, 32 k-points, spin-polarised): 55 min on 16 vCPUs (Intel Xeon).", "r²SCAN single point with Berry-phase polarisation, 58 runs (38 atoms, 5×5×5 k-mesh, spin-polarised): 74 s to 5.2 min each on 16 vCPUs, summing to 2.1 h.", "HSE06 single point (38 atoms, 16 k-points, spin-polarised): 2.1 min on 16 vCPUs (Intel Xeon).", "HSE06 DFPT permittivity and Born charges with their ground state (38 atoms, 16 k-points, further k-points of its own for the field's response, spin-polarised): 27 min on 32 vCPUs (Intel Xeon).", "PBEsol+U single point, 2 runs (38 atoms, 24 k-points, spin-polarised): 30 to 37 s each on 4 vCPUs (AMD EPYC).", "PBEsol+U single point (38 atoms, 96 k-points, spin-polarised): 39 s on 16 vCPUs (AMD EPYC).", "PBEsol+U search for the lowest filling of the orbitals (38 atoms, 12 k-points, spin-polarised, light settings): 62 s on 4 vCPUs (AMD EPYC).", "PBEsol+U relaxation (38 atoms, 24 k-points, spin-polarised, 8 steps): 31 s on 16 vCPUs (AMD EPYC).", "PBEsol+U single point with band energies, 3 runs (38 atoms, 96 k-points, spin-polarised): from 43 s (bands at 10 k-points) to 71 s (bands at 64 k-points) on 16 vCPUs (AMD EPYC), summing to 2.7 min.", "PBEsol+U DFPT Γ-point phonons, permittivity and Born charges with their ground state (38 atoms, 45 k-points, further k-points of its own for the field's response, spin-polarised): 9.6 min on 16 vCPUs (Intel Xeon).", "Together these used 67 vCPU-hours."]}}